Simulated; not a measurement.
{"material": "amorphous Ta₀.₈Al₀.₂O₂.₃ on 4H-SiC", "family": "amorphous insulators on GaN and silicon carbide", "design": {"channel": "4H-SiC", "host": "Ta", "guest": "Al", "share": 0.2, "nitrogen": 0}, "what": "one periodic stack of amorphous Ta₀.₈Al₀.₂O₂.₃ and 4H-SiC(0001), with two interfaces", "formula": "Al6Ta24C120H24O81Si120", "method": "Quenched from the melt with the learned potential PET-MAD, and partly relaxed in r²SCAN with the channel's inner planes held. The barriers use this stack's line-up, HSE06 edges for the channel, and dielectric-dependent PBE0 edges for the vibrating glass. The channel is two mirrored halves, whose backs are capped with hydrogen and face each other across a gap.", "check_against_measurements": {"summary": "Barriers for holes were compared with 18 photoemission values from three groups, mostly of simple oxides on GaN. A change of insulator within one group's values was 0.63 eV off, against 1.03 eV for predicting no change, but among the metal oxides alone it was hardly better than predicting no change. Barriers for electrons failed the same check (1.6 eV off, no better than no change), and oxynitrides, the interface's own dipole and the other properties are unchecked.", "properties": {"barrier for holes": {"bar": "missed, with an error in a change of 0.63 eV, where 0.5 was allowed and predicting no change gives 1.03", "least_change_taken_as_resolved": "0.65 eV"}}, "failed": {"barrier for electrons": "an error in a change of 1.63 eV, against a bar of 0.50 and 1.60 for predicting no change"}}, "known_limit": "Against 12 measured cases on GaN and SiC, ten of this method's conduction edges were within about 0.8 eV, as often high as low. MgO's was about 3 eV too low, and that of an oxide of Al and Ti 1.5 eV too high. So a change in the barrier for electrons between insulators was no better than predicting none.", "caveats": ["By our own rule, a cell is partly crystallised if its cations' strongest Bragg peak is over half a perfect crystal's. Glassy ones have 0.15 to 0.4 of it, and some lie between.", "The hybrid's gaps of these glasses can miss those of real films by about 2 eV either way. Silica's is 9.9 eV against a measured 8.9 (Afanas'ev and Stesmans, 2000), and MgO's barriers on GaN are 2.3 eV for holes and 0.1 for electrons, against a measured 1.2 and 2.8 (Supardan and colleagues, 2019)."], "quench_ps": 13.8, "partly_crystallised": false, "strongest_bragg_peak_of_the_cations": 0.303, "barriers_ev": {"electrons": 0.633, "holes": 1.892}, "r2scan_gap_at_one_k_point_ev": 2.514, "largest_force_left_ev_angstrom": 0.056, "structure_from_learned_potential": {"lattice_angstrom": [[9.228, 5.328, 0.0], [-9.228, 5.328, 0.0], [0.0, 0.0, 45.931]], "sites_fractional": [["Si", 0.9994, 0.4963, 0.5978], ["Si", 0.1645, 0.84, 0.5991], ["Si", 0.999, 0.0017, 0.5967], ["Si", 0.1761, 0.3393, 0.5976], ["Si", 0.3366, 0.6681, 0.5966], ["Si", 0.3395, 0.1702, 0.5975], ["Si", 0.4974, 0.5008, 0.5938], ["Si", 0.6686, 0.8378, 0.5964], ["Si", 0.5045, 0.007, 0.5969], ["Si", 0.67, 0.3408, 0.595], ["Si", 0.8309, 0.6672, 0.5982], ["Si", 0.8373, 0.1688, 0.5972], ["C", 0.1666, 0.6697, 0.5858], ["C", 0.334, 0.0011, 0.5837], ["C", 0.1701, 0.1683, 0.5844], ["C", 0.334, 0.5033, 0.5812], ["C", 0.5013, 0.8375, 0.5835], ["C", 0.501, 0.3351, 0.5815], ["C", 0.6671, 0.6694, 0.5829], ["C", 0.8347, 0.0033, 0.5826], ["C", 0.672, 0.1724, 0.583], ["C", 0.8381, 0.505, 0.5831], ["C", 0.9978, 0.8339, 0.5838], ["C", 0.0047, 0.3338, 0.5836], ["Si", 0.1663, 0.6674, 0.543], ["Si", 0.333, 0.9998, 0.5424], ["Si", 0.1674, 0.167, 0.5425], ["Si", 0.3329, 0.5003, 0.5411], ["Si", 0.5001, 0.834, 0.5421], ["Si", 0.4997, 0.333, 0.5412], ["Si", 0.6672, 0.6675, 0.5418], ["Si", 0.8336, 0.0007, 0.5418], ["Si", 0.6678, 0.1676, 0.5419], ["Si", 0.8345, 0.5012, 0.542], ["Si", 0.9994, 0.833, 0.5424], ["Si", 0.0008, 0.3332, 0.5423], ["C", 0.1667, 0.5, 0.5282], ["C", 0.3333, 0.8333, 0.5282], ["C", 0.1667, 1.0, 0.5282], ["C", 0.3333, 0.3333, 0.5282], ["C", 0.5, 0.6667, 0.5282], ["C", 0.5, 0.1667, 0.5282], ["C", 0.6667, 0.5, 0.5282], ["C", 0.8333, 0.8333, 0.5282], ["C", 0.6667, 1.0, 0.5282], ["C", 0.8333, 0.3333, 0.5282], ["C", 0.0, 0.6667, 0.5282], ["C", 0.0, 0.1667, 0.5282], ["Si", 0.1667, 0.5, 0.487], ["Si", 0.3333, 0.8333, 0.487], ["Si", 0.1667, 1.0, 0.487], ["Si", 0.3333, 0.3333, 0.487], ["Si", 0.5, 0.6667, 0.487], ["Si", 0.5, 0.1667, 0.487], ["Si", 0.6667, 0.5, 0.487], ["Si", 0.8333, 0.8333, 0.487], ["Si", 0.6667, 1.0, 0.487], ["Si", 0.8333, 0.3333, 0.487], ["Si", 0.0, 0.6667, 0.487], ["Si", 0.0, 0.1667, 0.487], ["C", 0.1667, 0.6667, 0.4733], ["C", 0.3333, 0.0, 0.4733], ["C", 0.1667, 0.1667, 0.4733], ["C", 0.3333, 0.5, 0.4733], ["C", 0.5, 0.8333, 0.4733], ["C", 0.5, 0.3333, 0.4733], ["C", 0.6667, 0.6667, 0.4733], ["C", 0.8333, 0.0, 0.4733], ["C", 0.6667, 0.1667, 0.4733], ["C", 0.8333, 0.5, 0.4733], ["C", 0.0, 0.8333, 0.4733], ["C", 0.0, 0.3333, 0.4733], ["Si", 0.1667, 0.6667, 0.4322], ["Si", 0.3333, 0.0, 0.4322], ["Si", 0.1667, 0.1667, 0.4322], ["Si", 0.3333, 0.5, 0.4322], ["Si", 0.5, 0.8333, 0.4322], ["Si", 0.5, 0.3333, 0.4322], ["Si", 0.6667, 0.6667, 0.4322], ["Si", 0.8333, 0.0, 0.4322], ["Si", 0.6667, 0.1667, 0.4322], ["Si", 0.8333, 0.5, 0.4322], ["Si", 0.0, 0.8333, 0.4322], ["Si", 0.0, 0.3333, 0.4322], ["C", 1.0, 0.5, 0.4186], ["C", 0.1667, 0.8333, 0.4186], ["C", 0.0, 0.0, 0.4186], ["C", 0.1667, 0.3333, 0.4186], ["C", 0.3333, 0.6667, 0.4186], ["C", 0.3333, 0.1667, 0.4186], ["C", 0.5, 0.5, 0.4186], ["C", 0.6667, 0.8333, 0.4186], ["C", 0.5, 1.0, 0.4186], ["C", 0.6667, 0.3333, 0.4186], ["C", 0.8333, 0.6667, 0.4186], ["C", 0.8333, 0.1667, 0.4186], ["Si", 1.0, 0.5, 0.3774], ["Si", 0.1667, 0.8333, 0.3774], ["Si", 0.0, 0.0, 0.3774], ["Si", 0.1667, 0.3333, 0.3774], ["Si", 0.3333, 0.6667, 0.3774], ["Si", 0.3333, 0.1667, 0.3774], ["Si", 0.5, 0.5, 0.3774], ["Si", 0.6667, 0.8333, 0.3774], ["Si", 0.5, 1.0, 0.3774], ["Si", 0.6667, 0.3333, 0.3774], ["Si", 0.8333, 0.6667, 0.3774], ["Si", 0.8333, 0.1667, 0.3774], ["C", 0.1667, 0.6667, 0.3636], ["C", 0.3333, 0.0, 0.3636], ["C", 0.1667, 0.1667, 0.3636], ["C", 0.3333, 0.5, 0.3636], ["C", 0.5, 0.8333, 0.3636], ["C", 0.5, 0.3333, 0.3636], ["C", 0.6667, 0.6667, 0.3636], ["C", 0.8333, 0.0, 0.3636], ["C", 0.6667, 0.1667, 0.3636], ["C", 0.8333, 0.5, 0.3636], ["C", 0.0, 0.8333, 0.3636], ["C", 0.0, 0.3333, 0.3636], ["H", 0.1667, 0.6667, 0.3403], ["H", 0.3333, 0.0, 0.3403], ["H", 0.1667, 0.1667, 0.3403], ["H", 0.3333, 0.5, 0.3403], ["H", 0.5, 0.8333, 0.3403], ["H", 0.5, 0.3333, 0.3403], ["H", 0.6667, 0.6667, 0.3403], ["H", 0.8333, 0.0, 0.3403], ["H", 0.6667, 0.1667, 0.3403], ["H", 0.8333, 0.5, 0.3403], ["H", 0.0, 0.8333, 0.3403], ["H", 0.0, 0.3333, 0.3403], ["Si", 0.9994, 0.4991, 0.0009], ["Si", 0.1634, 0.8307, 0.0005], ["Si", 0.997, 0.9988, 0.0003], ["Si", 0.1616, 0.3345, 0.9991], ["Si", 0.3366, 0.6717, 0.9993], ["Si", 0.3309, 0.1651, 0.0], ["Si", 0.4964, 0.4973, 0.0003], ["Si", 0.6616, 0.8347, 0.9984], ["Si", 0.5015, 0.0021, 0.0006], ["Si", 0.6684, 0.3322, 0.0039], ["Si", 0.8261, 0.6588, 0.9993], ["Si", 0.8317, 0.1701, 0.9998], ["C", 0.167, 0.6671, 0.0133], ["C", 0.3313, 0.999, 0.0133], ["C", 0.1649, 0.1673, 0.0129], ["C", 0.3311, 0.5001, 0.0125], ["C", 0.4996, 0.8357, 0.0144], ["C", 0.4973, 0.3313, 0.014], ["C", 0.6633, 0.6665, 0.0126], ["C", 0.8315, 0.0007, 0.0123], ["C", 0.666, 0.1652, 0.0153], ["C", 0.8342, 0.5009, 0.015], ["C", 0.9948, 0.8296, 0.0128], ["C", 0.9981, 0.3328, 0.0145], ["Si", 0.1671, 0.6669, 0.0547], ["Si", 0.3331, 0.9997, 0.0548], ["Si", 0.1663, 0.1671, 0.0545], ["Si", 0.3329, 0.5002, 0.0543], ["Si", 0.5, 0.8337, 0.0549], ["Si", 0.4989, 0.3328, 0.0552], ["Si", 0.6661, 0.667, 0.0543], ["Si", 0.8328, 0.0001, 0.0542], ["Si", 0.6668, 0.1659, 0.0556], ["Si", 0.834, 0.5007, 0.0555], ["Si", 0.9986, 0.8323, 0.0546], ["Si", 0.9996, 0.333, 0.055], ["C", 0.1667, 0.5, 0.0684], ["C", 0.3333, 0.8333, 0.0684], ["C", 0.1667, 1.0, 0.0684], ["C", 0.3333, 0.3333, 0.0684], ["C", 0.5, 0.6667, 0.0684], ["C", 0.5, 0.1667, 0.0684], ["C", 0.6667, 0.5, 0.0684], ["C", 0.8333, 0.8333, 0.0684], ["C", 0.6667, 1.0, 0.0684], ["C", 0.8333, 0.3333, 0.0684], ["C", 0.0, 0.6667, 0.0684], ["C", 0.0, 0.1667, 0.0684], ["Si", 0.1667, 0.5, 0.1096], ["Si", 0.3333, 0.8333, 0.1096], ["Si", 0.1667, 1.0, 0.1096], ["Si", 0.3333, 0.3333, 0.1096], ["Si", 0.5, 0.6667, 0.1096], ["Si", 0.5, 0.1667, 0.1096], ["Si", 0.6667, 0.5, 0.1096], ["Si", 0.8333, 0.8333, 0.1096], ["Si", 0.6667, 1.0, 0.1096], ["Si", 0.8333, 0.3333, 0.1096], ["Si", 0.0, 0.6667, 0.1096], ["Si", 0.0, 0.1667, 0.1096], ["C", 0.1667, 0.6667, 0.1234], ["C", 0.3333, 0.0, 0.1234], ["C", 0.1667, 0.1667, 0.1234], ["C", 0.3333, 0.5, 0.1234], ["C", 0.5, 0.8333, 0.1234], ["C", 0.5, 0.3333, 0.1234], ["C", 0.6667, 0.6667, 0.1234], ["C", 0.8333, 0.0, 0.1234], ["C", 0.6667, 0.1667, 0.1234], ["C", 0.8333, 0.5, 0.1234], ["C", 0.0, 0.8333, 0.1234], ["C", 0.0, 0.3333, 0.1234], ["Si", 0.1667, 0.6667, 0.1645], ["Si", 0.3333, 0.0, 0.1645], ["Si", 0.1667, 0.1667, 0.1645], ["Si", 0.3333, 0.5, 0.1645], ["Si", 0.5, 0.8333, 0.1645], ["Si", 0.5, 0.3333, 0.1645], ["Si", 0.6667, 0.6667, 0.1645], ["Si", 0.8333, 0.0, 0.1645], ["Si", 0.6667, 0.1667, 0.1645], ["Si", 0.8333, 0.5, 0.1645], ["Si", 0.0, 0.8333, 0.1645], ["Si", 0.0, 0.3333, 0.1645], ["C", 1.0, 0.5, 0.178], ["C", 0.1667, 0.8333, 0.178], ["C", 0.0, 0.0, 0.178], ["C", 0.1667, 0.3333, 0.178], ["C", 0.3333, 0.6667, 0.178], ["C", 0.3333, 0.1667, 0.178], ["C", 0.5, 0.5, 0.178], ["C", 0.6667, 0.8333, 0.178], ["C", 0.5, 1.0, 0.178], ["C", 0.6667, 0.3333, 0.178], ["C", 0.8333, 0.6667, 0.178], ["C", 0.8333, 0.1667, 0.178], ["Si", 1.0, 0.5, 0.2193], ["Si", 0.1667, 0.8333, 0.2193], ["Si", 0.0, 0.0, 0.2193], ["Si", 0.1667, 0.3333, 0.2193], ["Si", 0.3333, 0.6667, 0.2193], ["Si", 0.3333, 0.1667, 0.2193], ["Si", 0.5, 0.5, 0.2193], ["Si", 0.6667, 0.8333, 0.2193], ["Si", 0.5, 1.0, 0.2193], ["Si", 0.6667, 0.3333, 0.2193], ["Si", 0.8333, 0.6667, 0.2193], ["Si", 0.8333, 0.1667, 0.2193], ["C", 0.1667, 0.6667, 0.233], ["C", 0.3333, 0.0, 0.233], ["C", 0.1667, 0.1667, 0.233], ["C", 0.3333, 0.5, 0.233], ["C", 0.5, 0.8333, 0.233], ["C", 0.5, 0.3333, 0.233], ["C", 0.6667, 0.6667, 0.233], ["C", 0.8333, 0.0, 0.233], ["C", 0.6667, 0.1667, 0.233], ["C", 0.8333, 0.5, 0.233], ["C", 0.0, 0.8333, 0.233], ["C", 0.0, 0.3333, 0.233], ["H", 0.1667, 0.6667, 0.2563], ["H", 0.3333, 0.0, 0.2563], ["H", 0.1667, 0.1667, 0.2563], ["H", 0.3333, 0.5, 0.2563], ["H", 0.5, 0.8333, 0.2563], ["H", 0.5, 0.3333, 0.2563], ["H", 0.6667, 0.6667, 0.2563], ["H", 0.8333, 0.0, 0.2563], ["H", 0.6667, 0.1667, 0.2563], ["H", 0.8333, 0.5, 0.2563], ["H", 0.0, 0.8333, 0.2563], ["H", 0.0, 0.3333, 0.2563], ["Ta", 0.3337, 0.7103, 0.7232], ["O", 0.8097, 0.6542, 0.6338], ["O", 0.9428, 0.1645, 0.684], ["O", 0.1498, 0.8626, 0.6344], ["O", 0.6588, 0.5741, 0.9088], ["Ta", 0.7971, 0.3067, 0.8204], ["Ta", 0.0466, 0.8733, 0.8636], ["O", 0.0042, 0.4948, 0.9657], ["O", 0.5151, 0.4969, 0.8012], ["O", 0.1383, 0.413, 0.6798], ["O", 0.6255, 0.0221, 0.916], ["O", 0.5551, 0.5329, 0.853], ["Ta", 0.333, 0.3927, 0.8283], ["O", 0.1423, 0.5278, 0.9112], ["O", 0.9304, 0.4736, 0.6906], ["O", 0.3351, 0.1049, 0.7862], ["Ta", 0.9424, 0.6179, 0.7172], ["O", 0.6635, 0.3681, 0.7938], ["O", 0.8386, 0.7893, 0.8747], ["O", 0.4337, 0.0641, 0.6876], ["O", 0.4522, 0.9048, 0.7328], ["O", 0.6467, 0.9492, 0.6889], ["O", 0.6662, 0.3596, 0.6303], ["O", 0.3556, 0.6936, 0.9645], ["O", 0.4071, 0.6082, 0.7436], ["Ta", 0.5227, 0.1867, 0.657], ["O", 0.5575, 0.4709, 0.7445], ["O", 0.0075, 0.0456, 0.8573], ["O", 0.3169, 0.5577, 0.8212], ["O", 0.7628, 0.5921, 0.7093], ["O", 0.3561, 0.6737, 0.6855], ["Ta", 0.4243, 0.7596, 0.8305], ["Ta", 0.9054, 0.3084, 0.7594], ["Ta", 0.9349, 0.3374, 0.6662], ["O", 0.7762, 0.1583, 0.7323], ["Ta", 0.9439, 0.8149, 0.7843], ["O", 0.0522, 0.7833, 0.6928], ["Ta", 0.3976, 0.0764, 0.8218], ["O", 0.0622, 0.314, 0.7383], ["O", 0.0098, 0.2163, 0.9105], ["Al", 0.6138, 0.4299, 0.8265], ["O", 0.5212, 0.0373, 0.6319], ["Al", 0.2113, 0.154, 0.7732], ["O", 0.7836, 0.1729, 0.7876], ["O", 0.3162, 0.1502, 0.9634], ["Al", 0.5532, 0.4829, 0.7049], ["O", 0.0726, 0.733, 0.8812], ["O", 0.645, 0.8406, 0.9636], ["Al", 0.2091, 0.6995, 0.8939], ["Al", 0.6457, 0.5212, 0.6508], ["Ta", 0.5504, 0.6296, 0.7714], ["O", 0.1444, 0.3383, 0.9637], ["Ta", 0.6718, 0.1897, 0.9365], ["O", 0.675, 0.3323, 0.9686], ["Ta", 0.3487, 0.5204, 0.66], ["O", 0.5982, 0.8134, 0.8515], ["O", 0.4336, 0.2787, 0.8349], ["O", 0.3443, 0.3949, 0.6966], ["O", 0.4987, 0.478, 0.9642], ["Ta", 0.0542, 0.9165, 0.6649], ["O", 0.2188, 0.1945, 0.7371], ["Ta", 0.7884, 0.9826, 0.6632], ["O", 0.9831, 0.4623, 0.6332], ["Ta", 0.0286, 0.3804, 0.9359], ["O", 0.3662, 0.1765, 0.6328], ["Ta", 0.5961, 0.086, 0.7138], ["O", 0.961, 0.4261, 0.7957], ["O", 0.8006, 0.6228, 0.964], ["O", 0.5174, 0.0168, 0.9648], ["O", 0.1213, 0.9801, 0.9049], ["O", 0.0353, 0.0077, 0.7787], ["O", 0.3707, 0.887, 0.8141], ["O", 0.3483, 0.6533, 0.6317], ["O", 0.8332, 0.4343, 0.7457], ["O", 0.1558, 0.8384, 0.9641], ["O", 0.215, 0.278, 0.7995], ["O", 0.1417, 0.6337, 0.7306], ["O", 0.2399, 0.9962, 0.8489], ["O", 0.5273, 0.7618, 0.7928], ["O", 0.2188, 0.3445, 0.8631], ["O", 0.5599, 0.2107, 0.7362], ["O", 0.2083, 0.3613, 0.6324], ["O", 0.5945, 0.1478, 0.8306], ["Ta", 0.4925, 0.8333, 0.9352], ["O", 0.8427, 0.3325, 0.9191], ["O", 0.0096, 0.9966, 0.9638], ["Ta", 0.6409, 0.4715, 0.9412], ["O", 0.9968, 0.7329, 0.7557], ["O", 0.7126, 0.2175, 0.6772], ["O", 0.7677, 0.4401, 0.8428], ["O", 0.5713, 0.3723, 0.6775], ["O", 0.4906, 0.4943, 0.6294], ["Al", 0.6437, 0.37, 0.7561], ["Ta", 0.0236, 0.2127, 0.8704], ["O", 0.9864, 0.9959, 0.6323], ["O", 0.8271, 0.1895, 0.9644], ["O", 0.8996, 0.2575, 0.8501], ["Ta", 0.6403, 0.6952, 0.8773], ["O", 0.6787, 0.8565, 0.6317], ["O", 0.3122, 0.7171, 0.8635], ["O", 0.8672, 0.876, 0.6794], ["O", 0.5714, 0.2849, 0.9215], ["O", 0.3296, 0.8302, 0.9186], ["O", 0.557, 0.5994, 0.6757], ["Ta", 0.1594, 0.9923, 0.9437], ["O", 0.9767, 0.7909, 0.8236], ["Ta", 0.1472, 0.2526, 0.7061], ["O", 0.8448, 0.1648, 0.6336], ["O", 0.5303, 0.7266, 0.9077], ["O", 0.1521, 0.0933, 0.6834], ["O", 0.7541, 0.7487, 0.7717]]}, "structure_after_r2scan": {"lattice_angstrom": [[9.228, 5.328, 0.0], [-9.228, 5.328, 0.0], [0.0, 0.0, 45.931]], "sites_fractional": [["Si", 0.9989, 0.4942, 0.5976], ["Si", 0.1643, 0.8378, 0.5986], ["Si", 0.9991, 0.0001, 0.5966], ["Si", 0.176, 0.3376, 0.5972], ["Si", 0.3368, 0.6667, 0.5965], ["Si", 0.339, 0.1684, 0.5971], ["Si", 0.4973, 0.4991, 0.5935], ["Si", 0.6683, 0.8361, 0.5961], ["Si", 0.5041, 0.0053, 0.5965], ["Si", 0.6696, 0.3388, 0.5947], ["Si", 0.8305, 0.6652, 0.5978], ["Si", 0.8371, 0.167, 0.5968], ["C", 0.1664, 0.6679, 0.5859], ["C", 0.3337, 0.9994, 0.5835], ["C", 0.1697, 0.1669, 0.5843], ["C", 0.3341, 0.5021, 0.5811], ["C", 0.5011, 0.8362, 0.5834], ["C", 0.5007, 0.3337, 0.5815], ["C", 0.6667, 0.6679, 0.5828], ["C", 0.8348, 0.0015, 0.5825], ["C", 0.6718, 0.1708, 0.5829], ["C", 0.8378, 0.5031, 0.583], ["C", 0.9976, 0.8324, 0.5836], ["C", 0.0045, 0.3325, 0.5835], ["Si", 0.1662, 0.667, 0.5429], ["Si", 0.3329, 0.9996, 0.5423], ["Si", 0.1673, 0.1667, 0.5424], ["Si", 0.333, 0.5002, 0.5411], ["Si", 0.5, 0.8337, 0.5421], ["Si", 0.4996, 0.3327, 0.5412], ["Si", 0.6671, 0.6673, 0.5418], ["Si", 0.8336, 0.0004, 0.5417], ["Si", 0.6679, 0.1674, 0.5419], ["Si", 0.8346, 0.5009, 0.5419], ["Si", 0.9992, 0.8327, 0.5423], ["Si", 0.0008, 0.3329, 0.5422], ["C", 0.1667, 0.5, 0.5282], ["C", 0.3333, 0.8333, 0.5282], ["C", 0.1667, 1.0, 0.5282], ["C", 0.3333, 0.3333, 0.5282], ["C", 0.5, 0.6667, 0.5282], ["C", 0.5, 0.1667, 0.5282], ["C", 0.6667, 0.5, 0.5282], ["C", 0.8333, 0.8333, 0.5282], ["C", 0.6667, 1.0, 0.5282], ["C", 0.8333, 0.3333, 0.5282], ["C", 0.0, 0.6667, 0.5282], ["C", 0.0, 0.1667, 0.5282], ["Si", 0.1667, 0.5, 0.487], ["Si", 0.3333, 0.8333, 0.487], ["Si", 0.1667, 1.0, 0.487], ["Si", 0.3333, 0.3333, 0.487], ["Si", 0.5, 0.6667, 0.487], ["Si", 0.5, 0.1667, 0.487], ["Si", 0.6667, 0.5, 0.487], ["Si", 0.8333, 0.8333, 0.487], ["Si", 0.6667, 1.0, 0.487], ["Si", 0.8333, 0.3333, 0.487], ["Si", 0.0, 0.6667, 0.487], ["Si", 0.0, 0.1667, 0.487], ["C", 0.1667, 0.6667, 0.4733], ["C", 0.3333, 0.0, 0.4733], ["C", 0.1667, 0.1667, 0.4733], ["C", 0.3333, 0.5, 0.4733], ["C", 0.5, 0.8333, 0.4733], ["C", 0.5, 0.3333, 0.4733], ["C", 0.6667, 0.6667, 0.4733], ["C", 0.8333, 0.0, 0.4733], ["C", 0.6667, 0.1667, 0.4733], ["C", 0.8333, 0.5, 0.4733], ["C", 0.0, 0.8333, 0.4733], ["C", 0.0, 0.3333, 0.4733], ["Si", 0.1667, 0.6667, 0.4322], ["Si", 0.3333, 0.0, 0.4322], ["Si", 0.1667, 0.1667, 0.4322], ["Si", 0.3333, 0.5, 0.4322], ["Si", 0.5, 0.8333, 0.4322], ["Si", 0.5, 0.3333, 0.4322], ["Si", 0.6667, 0.6667, 0.4322], ["Si", 0.8333, 0.0, 0.4322], ["Si", 0.6667, 0.1667, 0.4322], ["Si", 0.8333, 0.5, 0.4322], ["Si", 0.0, 0.8333, 0.4322], ["Si", 0.0, 0.3333, 0.4322], ["C", 1.0, 0.5, 0.4186], ["C", 0.1667, 0.8333, 0.4186], ["C", 0.0, 0.0, 0.4186], ["C", 0.1667, 0.3333, 0.4186], ["C", 0.3333, 0.6667, 0.4186], ["C", 0.3333, 0.1667, 0.4186], ["C", 0.5, 0.5, 0.4186], ["C", 0.6667, 0.8333, 0.4186], ["C", 0.5, 1.0, 0.4186], ["C", 0.6667, 0.3333, 0.4186], ["C", 0.8333, 0.6667, 0.4186], ["C", 0.8333, 0.1667, 0.4186], ["Si", 1.0, 0.5, 0.3774], ["Si", 0.1667, 0.8333, 0.3774], ["Si", 0.0, 0.0, 0.3774], ["Si", 0.1667, 0.3333, 0.3774], ["Si", 0.3333, 0.6667, 0.3774], ["Si", 0.3333, 0.1667, 0.3774], ["Si", 0.5, 0.5, 0.3774], ["Si", 0.6667, 0.8333, 0.3774], ["Si", 0.5, 1.0, 0.3774], ["Si", 0.6667, 0.3333, 0.3774], ["Si", 0.8333, 0.6667, 0.3774], ["Si", 0.8333, 0.1667, 0.3774], ["C", 0.1667, 0.6667, 0.3636], ["C", 0.3333, 0.0, 0.3636], ["C", 0.1667, 0.1667, 0.3636], ["C", 0.3333, 0.5, 0.3636], ["C", 0.5, 0.8333, 0.3636], ["C", 0.5, 0.3333, 0.3636], ["C", 0.6667, 0.6667, 0.3636], ["C", 0.8333, 0.0, 0.3636], ["C", 0.6667, 0.1667, 0.3636], ["C", 0.8333, 0.5, 0.3636], ["C", 0.0, 0.8333, 0.3636], ["C", 0.0, 0.3333, 0.3636], ["H", 0.1667, 0.6667, 0.3403], ["H", 0.3333, 0.0, 0.3403], ["H", 0.1667, 0.1667, 0.3403], ["H", 0.3333, 0.5, 0.3403], ["H", 0.5, 0.8333, 0.3403], ["H", 0.5, 0.3333, 0.3403], ["H", 0.6667, 0.6667, 0.3403], ["H", 0.8333, 0.0, 0.3403], ["H", 0.6667, 0.1667, 0.3403], ["H", 0.8333, 0.5, 0.3403], ["H", 0.0, 0.8333, 0.3403], ["H", 0.0, 0.3333, 0.3403], ["Si", 0.9993, 0.4978, 0.0005], ["Si", 0.1632, 0.8297, 0.0004], ["Si", 0.9963, 0.9975, 0.0003], ["Si", 0.1614, 0.3326, 0.9992], ["Si", 0.3365, 0.6699, 0.9992], ["Si", 0.3305, 0.1642, 0.0001], ["Si", 0.4962, 0.4961, 0.0001], ["Si", 0.6618, 0.8333, 0.9984], ["Si", 0.5011, 0.0003, 0.0005], ["Si", 0.6683, 0.331, 0.0037], ["Si", 0.8257, 0.6573, 0.9991], ["Si", 0.8317, 0.1689, 0.9998], ["C", 0.1668, 0.666, 0.013], ["C", 0.3313, 0.998, 0.0132], ["C", 0.1644, 0.1659, 0.013], ["C", 0.331, 0.4986, 0.0125], ["C", 0.4994, 0.8343, 0.0143], ["C", 0.4974, 0.3304, 0.0139], ["C", 0.6632, 0.6654, 0.0125], ["C", 0.8313, 0.9996, 0.0123], ["C", 0.6656, 0.164, 0.0151], ["C", 0.8343, 0.4996, 0.0148], ["C", 0.9944, 0.8283, 0.0127], ["C", 0.9979, 0.3319, 0.0144], ["Si", 0.167, 0.6667, 0.0545], ["Si", 0.3331, 0.9995, 0.0547], ["Si", 0.1662, 0.1668, 0.0545], ["Si", 0.3329, 0.4999, 0.0543], ["Si", 0.5, 0.8335, 0.0548], ["Si", 0.4988, 0.3325, 0.0551], ["Si", 0.6659, 0.6667, 0.0542], ["Si", 0.8328, 1.0, 0.0542], ["Si", 0.6667, 0.1657, 0.0555], ["Si", 0.8342, 0.5005, 0.0553], ["Si", 0.9983, 0.8317, 0.0545], ["Si", 0.9995, 0.3328, 0.0549], ["C", 0.1667, 0.5, 0.0684], ["C", 0.3333, 0.8333, 0.0684], ["C", 0.1667, 1.0, 0.0684], ["C", 0.3333, 0.3333, 0.0684], ["C", 0.5, 0.6667, 0.0684], ["C", 0.5, 0.1667, 0.0684], ["C", 0.6667, 0.5, 0.0684], ["C", 0.8333, 0.8333, 0.0684], ["C", 0.6667, 1.0, 0.0684], ["C", 0.8333, 0.3333, 0.0684], ["C", 0.0, 0.6667, 0.0684], ["C", 0.0, 0.1667, 0.0684], ["Si", 0.1667, 0.5, 0.1096], ["Si", 0.3333, 0.8333, 0.1096], ["Si", 0.1667, 1.0, 0.1096], ["Si", 0.3333, 0.3333, 0.1096], ["Si", 0.5, 0.6667, 0.1096], ["Si", 0.5, 0.1667, 0.1096], ["Si", 0.6667, 0.5, 0.1096], ["Si", 0.8333, 0.8333, 0.1096], ["Si", 0.6667, 1.0, 0.1096], ["Si", 0.8333, 0.3333, 0.1096], ["Si", 0.0, 0.6667, 0.1096], ["Si", 0.0, 0.1667, 0.1096], ["C", 0.1667, 0.6667, 0.1234], ["C", 0.3333, 0.0, 0.1234], ["C", 0.1667, 0.1667, 0.1234], ["C", 0.3333, 0.5, 0.1234], ["C", 0.5, 0.8333, 0.1234], ["C", 0.5, 0.3333, 0.1234], ["C", 0.6667, 0.6667, 0.1234], ["C", 0.8333, 0.0, 0.1234], ["C", 0.6667, 0.1667, 0.1234], ["C", 0.8333, 0.5, 0.1234], ["C", 0.0, 0.8333, 0.1234], ["C", 0.0, 0.3333, 0.1234], ["Si", 0.1667, 0.6667, 0.1645], ["Si", 0.3333, 0.0, 0.1645], ["Si", 0.1667, 0.1667, 0.1645], ["Si", 0.3333, 0.5, 0.1645], ["Si", 0.5, 0.8333, 0.1645], ["Si", 0.5, 0.3333, 0.1645], ["Si", 0.6667, 0.6667, 0.1645], ["Si", 0.8333, 0.0, 0.1645], ["Si", 0.6667, 0.1667, 0.1645], ["Si", 0.8333, 0.5, 0.1645], ["Si", 0.0, 0.8333, 0.1645], ["Si", 0.0, 0.3333, 0.1645], ["C", 1.0, 0.5, 0.178], ["C", 0.1667, 0.8333, 0.178], ["C", 0.0, 0.0, 0.178], ["C", 0.1667, 0.3333, 0.178], ["C", 0.3333, 0.6667, 0.178], ["C", 0.3333, 0.1667, 0.178], ["C", 0.5, 0.5, 0.178], ["C", 0.6667, 0.8333, 0.178], ["C", 0.5, 1.0, 0.178], ["C", 0.6667, 0.3333, 0.178], ["C", 0.8333, 0.6667, 0.178], ["C", 0.8333, 0.1667, 0.178], ["Si", 1.0, 0.5, 0.2193], ["Si", 0.1667, 0.8333, 0.2193], ["Si", 0.0, 0.0, 0.2193], ["Si", 0.1667, 0.3333, 0.2193], ["Si", 0.3333, 0.6667, 0.2193], ["Si", 0.3333, 0.1667, 0.2193], ["Si", 0.5, 0.5, 0.2193], ["Si", 0.6667, 0.8333, 0.2193], ["Si", 0.5, 1.0, 0.2193], ["Si", 0.6667, 0.3333, 0.2193], ["Si", 0.8333, 0.6667, 0.2193], ["Si", 0.8333, 0.1667, 0.2193], ["C", 0.1667, 0.6667, 0.233], ["C", 0.3333, 0.0, 0.233], ["C", 0.1667, 0.1667, 0.233], ["C", 0.3333, 0.5, 0.233], ["C", 0.5, 0.8333, 0.233], ["C", 0.5, 0.3333, 0.233], ["C", 0.6667, 0.6667, 0.233], ["C", 0.8333, 0.0, 0.233], ["C", 0.6667, 0.1667, 0.233], ["C", 0.8333, 0.5, 0.233], ["C", 0.0, 0.8333, 0.233], ["C", 0.0, 0.3333, 0.233], ["H", 0.1667, 0.6667, 0.2563], ["H", 0.3333, 0.0, 0.2563], ["H", 0.1667, 0.1667, 0.2563], ["H", 0.3333, 0.5, 0.2563], ["H", 0.5, 0.8333, 0.2563], ["H", 0.5, 0.3333, 0.2563], ["H", 0.6667, 0.6667, 0.2563], ["H", 0.8333, 0.0, 0.2563], ["H", 0.6667, 0.1667, 0.2563], ["H", 0.8333, 0.5, 0.2563], ["H", 0.0, 0.8333, 0.2563], ["H", 0.0, 0.3333, 0.2563], ["Ta", 0.3345, 0.7033, 0.7231], ["O", 0.8089, 0.6508, 0.6334], ["O", 0.945, 0.1603, 0.6836], ["O", 0.1499, 0.859, 0.634], ["O", 0.6531, 0.5605, 0.908], ["Ta", 0.8025, 0.3017, 0.8206], ["Ta", 0.0492, 0.866, 0.8644], ["O", 0.0034, 0.4916, 0.9652], ["O", 0.5042, 0.4793, 0.8003], ["O", 0.1387, 0.4085, 0.6795], ["O", 0.6253, 0.0172, 0.9156], ["O", 0.557, 0.528, 0.8517], ["Ta", 0.329, 0.3802, 0.8286], ["O", 0.1397, 0.5157, 0.911], ["O", 0.9296, 0.4688, 0.6904], ["O", 0.3329, 0.0945, 0.7868], ["Ta", 0.944, 0.614, 0.717], ["O", 0.6662, 0.3652, 0.7936], ["O", 0.8382, 0.7832, 0.8752], ["O", 0.4344, 0.0601, 0.6875], ["O", 0.4552, 0.8988, 0.732], ["O", 0.6483, 0.9437, 0.6887], ["O", 0.665, 0.3558, 0.6302], ["O", 0.3566, 0.6887, 0.9643], ["O", 0.4112, 0.6006, 0.7424], ["Ta", 0.5209, 0.1822, 0.6565], ["O", 0.5597, 0.4631, 0.744], ["O", 0.0106, 0.0376, 0.8577], ["O", 0.3123, 0.5446, 0.8215], ["O", 0.7652, 0.5901, 0.709], ["O", 0.3566, 0.669, 0.6854], ["Ta", 0.422, 0.748, 0.8306], ["Ta", 0.9058, 0.3029, 0.759], ["Ta", 0.9356, 0.3334, 0.6659], ["O", 0.7781, 0.1525, 0.732], ["Ta", 0.9446, 0.8035, 0.7853], ["O", 0.053, 0.7785, 0.6925], ["Ta", 0.3989, 0.0673, 0.8222], ["O", 0.0629, 0.3102, 0.7378], ["O", 0.008, 0.2068, 0.9113], ["Al", 0.6128, 0.4205, 0.8266], ["O", 0.5209, 0.0346, 0.6315], ["Al", 0.2087, 0.143, 0.7734], ["O", 0.7809, 0.1687, 0.7873], ["O", 0.3156, 0.1498, 0.9634], ["Al", 0.5543, 0.479, 0.7047], ["O", 0.0712, 0.7235, 0.8821], ["O", 0.6474, 0.8387, 0.9635], ["Al", 0.2072, 0.6881, 0.8942], ["Al", 0.6456, 0.5164, 0.6505], ["Ta", 0.5483, 0.6172, 0.7714], ["O", 0.1444, 0.3333, 0.9638], ["Ta", 0.6695, 0.1839, 0.9363], ["O", 0.6754, 0.3299, 0.9683], ["Ta", 0.3497, 0.5175, 0.6594], ["O", 0.5971, 0.8047, 0.8511], ["O", 0.4335, 0.2697, 0.8349], ["O", 0.3445, 0.3895, 0.6962], ["O", 0.4977, 0.4756, 0.9638], ["Ta", 0.0555, 0.9123, 0.6645], ["O", 0.2187, 0.1891, 0.7374], ["Ta", 0.7896, 0.9781, 0.6627], ["O", 0.982, 0.4589, 0.6331], ["Ta", 0.0251, 0.3711, 0.9363], ["O", 0.365, 0.173, 0.6327], ["Ta", 0.5972, 0.0803, 0.7133], ["O", 0.9633, 0.4211, 0.7957], ["O", 0.7992, 0.6209, 0.9637], ["O", 0.5176, 0.0128, 0.9646], ["O", 0.1233, 0.9755, 0.905], ["O", 0.0334, 0.9946, 0.7779], ["O", 0.3704, 0.8771, 0.814], ["O", 0.3492, 0.651, 0.6316], ["O", 0.8335, 0.4276, 0.7453], ["O", 0.1561, 0.839, 0.964], ["O", 0.2086, 0.2634, 0.8002], ["O", 0.1421, 0.6264, 0.7303], ["O", 0.2433, 0.9868, 0.8499], ["O", 0.518, 0.7459, 0.7924], ["O", 0.2194, 0.3346, 0.864], ["O", 0.5612, 0.2036, 0.7362], ["O", 0.2091, 0.3592, 0.6321], ["O", 0.5958, 0.1407, 0.8303], ["Ta", 0.4949, 0.8291, 0.9353], ["O", 0.8409, 0.3264, 0.9186], ["O", 0.0068, 0.9939, 0.9638], ["Ta", 0.6399, 0.4669, 0.9416], ["O", 0.9926, 0.7206, 0.7561], ["O", 0.7123, 0.2111, 0.6769], ["O", 0.7673, 0.4313, 0.8428], ["O", 0.5721, 0.3683, 0.6774], ["O", 0.4899, 0.4901, 0.6293], ["Al", 0.6449, 0.3625, 0.7559], ["Ta", 0.0242, 0.2032, 0.8712], ["O", 0.9866, 0.9939, 0.6323], ["O", 0.828, 0.1873, 0.9642], ["O", 0.9046, 0.2499, 0.8496], ["Ta", 0.6406, 0.6871, 0.8773], ["O", 0.6778, 0.853, 0.6315], ["O", 0.3082, 0.7049, 0.8634], ["O", 0.8675, 0.8696, 0.6788], ["O", 0.5681, 0.2769, 0.9217], ["O", 0.3306, 0.8198, 0.918], ["O", 0.5577, 0.5953, 0.6756], ["Ta", 0.1581, 0.9924, 0.944], ["O", 0.9833, 0.7845, 0.8247], ["Ta", 0.1491, 0.2475, 0.706], ["O", 0.8457, 0.1612, 0.6334], ["O", 0.5337, 0.7223, 0.9078], ["O", 0.1533, 0.0893, 0.6831], ["O", 0.7514, 0.7326, 0.775]]}, "definitions": "The barrier for holes is the channel's valence edge less the insulator's, and that for electrons is the insulator's conduction edge less the channel's. By our own rule, the glass's valence edge passes over one filled level for every 20 anions, which in oxides usually puts it 0.2 to 0.7 eV under the highest, and with nitrogen can put it further. Its conduction edge passes over up to as many empty levels that are spread over fewer than ten atoms.", "run_times": ["r²SCAN and HSE06 on the channel's crystal (8 atoms): 8 s on 16 vCPUs (Intel Xeon).", "melt, quench and vibrations of the glass with PET-MAD, 6 runs (99 atoms): 953 to 1,958 s each on 4 vCPUs (AMD EPYC, Intel Xeon).", "r²SCAN relaxation of the glass in the DFT code, 6 runs (99 atoms): 158 to 726 s each on 16 vCPUs (AMD EPYC, Intel Xeon).", "levels of the glass in the DFT code, once with HSE06 and twice with dielectric-dependent PBE0, 6 runs (99 atoms): 234 to 569 s each on 16 vCPUs (AMD EPYC, Intel Xeon).", "melt and quench of the insulator on the channel with PET-MAD, 10 runs (279 atoms): 725 to 3,157 s each on 16 vCPUs (AMD EPYC, Intel Xeon).", "r²SCAN relaxation of the stack in the DFT code, 10 runs (375 atoms): 165 to 939 s each on 16 vCPUs (AMD EPYC, Intel Xeon)."]}